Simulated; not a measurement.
{"formula": "La2TiPd3Sn4", "space_group": "P-4m2", "property": "Bader charges", "method": {"name": "r²SCAN, with Bader's analysis of the density", "program": "our DFT code", "known_error": "In our tests on over 100 crystals, our DFT code's and VASP's mean charges of an element differed by 0.01 e in the median, and by about 0.3 e at most, in perchlorates, where our DFT code's match a calculation with all the electrons."}, "notes": ["Sites are numbered by element in the order of the structure's list, and are given only where an element's atoms differ by 0.05 e or more.", "A Bader charge is not an oxidation state: in a salt it's usually smaller, and in an alloy it also counts how the atoms share the space.", "Our own script averages the atoms' charges, and gives any maximum of the density on a bond between two like atoms of a non-metal or metalloid to those atoms.", "Electrons between the atoms, as in an electride, count as an atom's unless the density has a maximum there.", "The values leave out spin–orbit coupling."], "caution": "The crystal's structure or ground state is in some doubt; see the notes after the results.", "values": {"mean_charges_e": {"La": 1.58, "Ti": 1.18, "Pd": -1.03, "Sn": -0.31}, "charges_of_unlike_sites_e": {"Pd1": -0.99, "Pd2": -1.05, "Sn1": 0.16, "Sn2": 0.15, "Sn3": -0.77}, "mean_basin_volumes_Å3": {"La": 23.6, "Ti": 13.5, "Pd": 23.4, "Sn": 25.0}}, "structure": {"cell": {"a": 4.472, "c": 11.55}, "sites": [["La", "2g", 0, 0.5, 0.2542], ["Ti", "1a", 0, 0, 0], ["Pd", "1b", 0.5, 0.5, 0], ["Pd", "2g", 0, 0.5, 0.6311], ["Sn", "1c", 0.5, 0.5, 0.5], ["Sn", "1d", 0, 0, 0.5], ["Sn", "2g", 0, 0.5, 0.8617]], "relaxed_in": "r²SCAN", "starting_structure": "a calculated one from the Alexandria database"}, "ground_state": {"method": "r²SCAN", "program": "our DFT code", "energy_above_hull_meV_per_atom": 47, "magnetic_order": "antiferromagnetic"}, "notes_on_the_results": {"notes": ["The remaining notes are on the crystal's structure and ground state.", "Only some starts reach its moments, and DFT often gives such a metal moments that the real one lacks, so this one's may not be real."]}, "run_times": {"this_property": ["Our DFT code, r²SCAN single point with Bader charges (20 atoms, 192 k-points, spin-polarised): 1.7 min on 16 vCPUs (AMD EPYC)."]}}